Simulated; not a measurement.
{"formula": "POCl3", "space_group": "Pnma", "property": "band gap", "method": {"name": "HSE06, without phonons or spin–orbit coupling, but for the values that name the coupling", "program": "dft", "known_error": "In our tests on crystals of molecules or rare-gas atoms, HSE06's gap was 2 to 4.6 eV narrower than our G₀W₀'s and 3.8 narrower than one measured band gap, though 0.3 above one edge of absorption."}, "notes": ["Coordinates of k are in the reciprocal axes of the conventional cell.", "The remaining notes are on the crystal's structure and ground state.", "A measured crystal that otherwise matches it is reported with a distortion to a lower symmetry, which the calculated one lacks."], "caution": "The crystal's structure or ground state is in some doubt; see the notes after the results.", "structure": {"cell": {"a": 8.958, "b": 9.158, "c": 5.739}, "sites": [["P", "4c", 0.1883, 0.25, 0.1402], ["O", "4c", 0.3348, 0.25, 0.0281], ["Cl", "4c", 0.0188, 0.25, 0.9149], ["Cl", "8d", 0.1528, 0.077, 0.3437]], "relaxed_in": "r²SCAN+rVV10", "starting_structure": "a measured one from the Crystallography Open Database"}, "values": {"band_gap_eV": 6.17, "gap_type": "direct", "valence_top_at": "Γ", "conduction_bottom_at": "Γ", "least_direct_gap_eV": 6.17, "band_gap_with_spin_orbit_eV": 6.17}, "ground_state": {"method": "r²SCAN+rVV10", "program": "dft", "energy_above_hull_meV_per_atom": 0, "band_gap_eV": 5.07, "magnetic_order": "none"}, "notes_on_the_results": {"notes": ["The valence bands are as high at a point near k = (0, 0, 0.13), to within 0.01 eV.", "Spin–orbit coupling doesn't change the gap in r²SCAN on this structure, and so is taken not to change HSE06's.", "The remaining notes are on the crystal's structure and ground state.", "The crystal's relaxation began in space group Pna2_1 with 20 atoms in the primitive cell, and ended within 0.03 Å of the higher symmetry of space group Pnma.", "Learned potentials relaxed some other structures of this formula and put them higher, and DFT didn't calculate them, so one may still be lower."]}, "run_times": {"this_property": ["HSE06 single point with band energies (20 atoms, 18 k-points, bands at 7 k-points): 21 s on 16 vCPUs (AMD EPYC).", "r²SCAN single point, 2 runs (20 atoms): 14 s (24 k-points) and 22 s (90 k-points) on 4 vCPUs (AMD EPYC).", "r²SCAN single point with band energies (20 atoms, 24 k-points, bands at 35 k-points): 9 s on 16 vCPUs (AMD EPYC).", "r²SCAN single point with band energies, 2 runs (20 atoms, 24 k-points): 18 s (bands at 15 k-points) and 18 s (bands at 12 k-points) on 4 vCPUs (AMD EPYC).", "r²SCAN+SOC single point with band energies (20 atoms, 24 k-points, with a search for the band edges over many further k-points): 21 s on 16 vCPUs (AMD EPYC).", "Together these used 18 vCPU-minutes.", "Of these, the runs added for a study of the band edges with spin–orbit coupling (methods run: r²SCAN, r²SCAN+SOC) used 13 vCPU-minutes.", "A calculation may also rest on runs that weren't added for it."]}}